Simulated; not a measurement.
{"formula": "Ni2NbAl", "space_group": "Fm-3m", "property": "relaxed structure and ground state", "method": {"name": "MS2", "program": "VASP 6.6.1", "in_general": "The crystal is relaxed with density functional theory in VASP, a plane-wave PAW code, using MS2, a meta-GGA functional, with spin. DFT starts from a learned potential's guess (PET-MAD or PET-OMat) where that lies near the starting structure, and from the starting structure too where the guess goes far. A few collinear magnetic orders are tried wherever a moment survives, and the relaxation keeps the starting symmetry unless such an order lowers it. All this is at 0 K, for perfectly ordered crystals, without zero-point energy, spin–orbit coupling, a Hubbard U or long-range dispersion forces. VASP gives the energies, forces and stresses, and our own optimiser moves the atoms and the cell, with the stress corrected for the finite cutoff. In our tests, runs on one structure settled in states up to 0.17 eV per atom apart, and volumes were up to 8% too small."}, "values": {"volume_Å3_per_atom": 13.08, "density_g_per_cm3": 7.53, "formation_energy_eV_per_atom": -0.414, "band_gap_eV": 0.0, "magnetic_order": "none"}, "structure": {"cell": {"a": 5.937}, "sites": [["Ni", "8c", 0.25, 0.25, 0.25], ["Nb", "4a", 0, 0, 0], ["Al", "4b", 0.5, 0.5, 0.5]], "relaxed_in": "MS2", "starting_structure": "a calculated one from the Materials Project", "before_relaxation": {"space_group": "Fm-3m", "cell": {"a": 5.961}, "sites": [["Ni", "8c", 0.25, 0.25, 0.25], ["Nb", "4a", 0, 0, 0], ["Al", "4b", 0.5, 0.5, 0.5]]}}, "notes_on_the_results": {"notes": ["Relaxed Ni₂NbAl: space group Fm-3m, 4 atoms in the primitive cell, 13.08 Å³ per atom, 7.53 g/cm³", "Neighbours: Ni has 4 Al at 2.57 Å, 4 Nb at 2.57 Å and 6 Ni at 2.97 Å. Nb has 8 Ni at 2.57 Å and 6 Al at 2.97 Å. Al has 8 Ni at 2.57 Å and 6 Nb at 2.97 Å.", "Formation energy: −0.414 eV per atom, from ferromagnetic fcc Ni (space group Fm-3m), bcc Nb (space group Im-3m) and fcc Al (space group Fm-3m).", "Magnetism: no moments. No lower state came from starting with parallel or opposed spins.", "Band gap (MS2): none, so it is a metal. The density of states at the Fermi level, averaged over about 0.1 eV, is 0.54 per eV per atom."]}, "run_times": {"this_calculation": ["VASP, MS2 single point, 11 runs (light settings): from 57 s (4 atoms, 432 k-points) to 12 min (8 atoms, 256 k-points, spin-polarised) on 4 vCPUs, summing to 60 min.", "The learned potential PET-OMat, finite-difference Hessian to precondition DFT's relaxation, 2 runs (4 atoms): 8 to 10 s each on 4 vCPUs.", "VASP, MS2 relaxation (4 atoms, 7×7×7 k-mesh, 3 steps): 4.7 min on 4 vCPUs (AMD EPYC).", "VASP, MS2 relaxation (4 atoms, 13×13×13 k-mesh, 3 steps): 4.0 min on 16 vCPUs (AMD EPYC).", "VASP, MS2 single point with band energies (4 atoms, 1,024 k-points, bands at 83 k-points): 5.4 min on 4 vCPUs (Intel Xeon).", "Together these used 5.8 vCPU-hours."]}}